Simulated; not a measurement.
{"formula": "TiCoNiGe", "space_group": "I-4m2", "property": "electric field gradients and quadrupole couplings", "method": {"name": "r²SCAN", "program": "our DFT code", "known_error": "In our tests on 74 crystals, none a known magnet or with a U, 83 quadrupole couplings lay typically 10% from the measured ones, but small ones can be far off, and in four salts with nearly degenerate d orbitals Fe's Mössbauer splittings were mostly 1.6 to 3 times too large."}, "notes": ["The gradients are for atoms at rest. Vzz is the tensor's principal value of largest size. A coupling is the size of eQVzz/h, for the isotope's tabulated quadrupole moment Q (Stone, IAEA, INDC(NDS)-0833, 2021).", "The gradient at Ni is less sure than the known error says. In our repeats of gradients over 0.3 × 10²¹ V/m² that passed our other checks, our DFT code's and VASP's sizes differed by over a quarter at 17 of 48 sites of Ni and 12 of 44 of Ir, against 4% of all others.", "The gradients are those of the magnetic state, whose order, uneven filling of the orbitals or slight distortion can give a site a gradient or an asymmetry that the structure's symmetry forbids. Where it makes a site's atoms differ, the largest is given. An NQR line leaves out the hyperfine field of that order, which would split it.", "The remaining notes are on the crystal's structure and ground state.", "r²SCAN puts the magnetic metals Cr, Fe and Co too low in energy beside many of their compounds, so one that has been made can seem unstable, most of all where that element is among its competing phases.", "r²SCAN can give a metal moments that are too large, or that the real one lacks, and can choose the wrong order."], "caution": "Some of these results are doubtful; see the notes after them.", "values": {"sites": {"Ti": {"Vzz_1e21_V_per_m2": 0.92, "asymmetry": 0.0, "isotope": "49Ti", "quadrupole_coupling_size_MHz": 5.47, "highest_NQR_line_MHz": 1.17}, "Co": {"Vzz_1e21_V_per_m2": -1.79, "asymmetry": 0.0, "Vzz_axis": "along c", "isotope": "59Co", "quadrupole_coupling_size_MHz": 18.1, "highest_NQR_line_MHz": 3.89}, "Ni": {"Vzz_1e21_V_per_m2": -2.36, "asymmetry": 0.0, "isotope": "61Ni", "quadrupole_coupling_size_MHz": 9.24, "highest_NQR_line_MHz": 4.62}, "Ge": {"Vzz_1e21_V_per_m2": 6.48, "asymmetry": 0.0, "isotope": "73Ge", "quadrupole_coupling_size_MHz": 30.7, "highest_NQR_line_MHz": 5.12}}}, "structure": {"cell": {"a": 3.901, "c": 6.494}, "sites": [["Ti", "2a", 0, 0, 0], ["Co", "2c", 0, 0.5, 0.25], ["Ni", "2d", 0, 0.5, 0.75], ["Ge", "2b", 0, 0, 0.5]], "relaxed_in": "r²SCAN", "starting_structure": "a calculated one from the Alexandria database"}, "ground_state": {"method": "r²SCAN", "program": "our DFT code", "energy_above_hull_meV_per_atom": 109, "magnetic_order": "ferromagnetic"}, "notes_on_the_results": {"notes": ["By Löwdin's projections, Co's d orbitals hold 7.94 electrons, and dxy + dx²−y² − (dxz + dyz)/2 − dz² is −0.10, with z along the axis of Vzz. These counts move charge from anions to cations, so they compare only between sites with like neighbours, and to about 0.03 electron. A positive imbalance makes Vzz more positive, but uneven p orbitals, which aren't counted, often outweigh it.", "At Ti, Ni and Ge, a coarser mesh of k-points may change the gradient by up to a quarter, or by 0.04 × 10²¹ V/m² where it is small."]}, "run_times": {"this_property": ["Our DFT code, r²SCAN single point with electric field gradients, 2 runs (4 atoms, spin-polarised): 68 s (8,192 k-points) and 4.5 min (19,200 k-points) on 16 vCPUs (Intel Xeon).", "Our DFT code, r²SCAN single point (4 atoms, 4,500 k-points, spin-polarised): 3.8 min on 4 vCPUs (Intel Xeon).", "Together these used 1.8 vCPU-hours."]}}